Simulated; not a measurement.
{"formula": "Ca2GeS4", "space_group": "Fddd", "property": "relaxed structure and formation energy", "method": {"name": "r²SCAN+rVV10", "program": "dft"}, "notes": ["A learned potential took the relaxation's first steps, and DFT finished it. No distortion of lower symmetry was looked for, except any that an order of spins or orbitals brings, so the crystal may be unstable against one.", "The hull is built from a list of measured and predicted phases of these elements, in the same method. Most of those were relaxed by a learned potential and then loosely by DFT, which in a few left the potential's cell as it was.", "The formation energy is relative to fcc Ca, diamond Ge and orthorhombic S₈.", "The gap in r²SCAN+rVV10 is typically 20 to 30% too narrow, by our tests."], "values": {"formation_energy_eV_per_atom": -1.56, "energy_above_hull_meV_per_atom": 53, "cohesive_energy_eV_per_atom": 4.53, "band_gap_eV": 2.4, "gap_is_direct": false, "least_direct_gap_eV": 2.44, "density_g_per_cm3": 2.7, "volume_Å3_per_atom": 24.68, "magnetic_order": "none", "dimensions_of_bonding": 3, "is_polar": false, "nearest_neighbours_Å": {"Ge–S": 2.21, "Ca–S": 2.8}, "neighbours": {"Ca": "6 S (2 at 2.80, 2 at 2.84 and 2 at 2.94 Å) [distorted CaS₆ trigonal prism]", "Ge": "4 S at 2.21 Å [GeS₄ tetrahedron, angles 101 to 117°]", "S": "1 Ge at 2.21 Å and 3 Ca (1 at 2.80, 1 at 2.84 and 1 at 2.94 Å)"}, "shortest_distances_of_other_pairs_Å": {"Ca–Ge": 3.69, "Ca–Ca": 3.98}, "lowest_mixture_of_other_formulas": [{"formula": "CaS", "space_group": "Fm-3m", "share_of_atoms": 0.571, "formation_energy_eV_per_atom": -2.485, "structure_is_from": "the Materials Project"}, {"formula": "GeS2", "space_group": "I-42d", "share_of_atoms": 0.429, "formation_energy_eV_per_atom": -0.399, "structure_is_from": "the Materials Project"}], "energy_above_that_mixture_meV_per_atom": 32}, "measured": ["Measured on Ca2GeS4 (orthorhombic, Pnma): density 2.58 g/cm³.", "Measured on Ca2GeS4 (orthorhombic, Pnma): density 2.66 g/cm³ (calculated from X-ray cell)."], "structure": {"origin_choice": 2, "cell": {"a": 7.536, "b": 12.172, "c": 15.068}, "sites": [["Ca", "16f", 0.125, 0.4278, 0.125], ["Ge", "8a", 0.125, 0.125, 0.125], ["S", "32h", 0.0417, 0.2592, 0.4514]], "relaxed_in": "r²SCAN+rVV10", "before_relaxation": {"source": "a calculated one from the Alexandria database", "space_group": "Fddd", "origin_choice": 2, "cell": {"a": 7.621, "b": 12.316, "c": 15.162}, "sites": [["Ca", "16f", 0.125, 0.4268, 0.125], ["Ge", "8a", 0.125, 0.125, 0.125], ["S", "32h", 0.0418, 0.2588, 0.4513]]}}, "notes_on_the_results": {"notes": ["Through its 6 S, Ca shares edges with 4 Ca and 1 Ge, and corners with 4 Ca (Ca–S–Ca 134°) and 4 Ge. Through its 4 S, Ge shares edges with 2 Ca, and corners with 8 Ca.", "The crystal lies 53 meV per atom above another structure of this formula, one from the Materials Project in space group Pnma. That structure has a formation energy of −1.613 eV per atom and 25.1 Å³ per atom, and is listed with 28 atoms in its primitive cell. On its own mesh of k-points, that structure's gap is 3.0 eV in r²SCAN+rVV10. The Materials Project or the COD lists a sample in that space group.", "No moments survive from a start with parallel spins.", "The band gap is indirect, from a point near k = (0, 0.48, 0) to Γ. At their nearest, the two edges' k-points lie 0.25 Å⁻¹ apart. The least direct gap lies at Γ. Here k is in the reciprocal axes of the conventional cell."], "on_the_method": {"known_error": "On compounds with a large volume per atom in our tests, it missed measured formation enthalpies by 0.06 eV per atom and volumes by 1.7% on average. Its competing phases and elements may have used any of our builds. Put on one zero, their energies agreed within 0.13 meV per atom in nine of ten, but about one magnetic run in fifty ended in another state."}}, "run_times": {"relaxation_and_ground_state": ["The learned potential PET-MAD, first guess at the structure, which DFT may not use (14 atoms): 16 s on 4 vCPUs (AMD EPYC).", "r²SCAN+rVV10 single point, 2 runs (14 atoms): 18 s (108 k-points) and 22 s (32 k-points, spin-polarised) on 4 vCPUs (AMD EPYC).", "r²SCAN+rVV10 relaxation (14 atoms, 32 k-points, 6 steps): 6 s on 16 vCPUs (AMD EPYC).", "r²SCAN+rVV10 single point with band energies (14 atoms, 32 k-points, bands at 65 k-points): 10 s on 16 vCPUs (AMD EPYC).", "r²SCAN+rVV10 single point with band energies (14 atoms, 32 k-points, bands at 12 k-points): 13 s on 4 vCPUs (AMD EPYC).", "Together these used 8.9 vCPU-minutes."]}}